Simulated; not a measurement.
{"formula": "CuNi3O6", "space_group": "Cmmm", "property": "Bader charges", "method": {"name": "r²SCAN+U (U = 3 eV on Cu and 2.4 eV on Ni), with Bader's analysis of the density", "program": "our DFT code", "known_error": "In our tests on over 100 crystals, our DFT code's and VASP's mean charges of an element differed by 0.01 e in the median, and by about 0.3 e at most, in perchlorates, where our DFT code's match a calculation with all the electrons."}, "notes": ["Sites are numbered by element in the order of the structure's list, and are given only where an element's atoms differ by 0.05 e or more.", "A Bader charge is not an oxidation state: in a salt it's usually smaller, and in an alloy it also counts how the atoms share the space.", "Our own script averages the atoms' charges, and gives any maximum of the density on a bond between two like atoms of a non-metal or metalloid to those atoms.", "Electrons between the atoms, as in an electride, count as an atom's unless the density has a maximum there.", "The remaining notes are on the crystal's structure and ground state.", "r²SCAN+U can choose the wrong magnetic order, or give one to a crystal that really has none."], "caution": "The crystal's structure or ground state is in some doubt; see the notes after the results.", "values": {"mean_charges_e": {"Cu": 1.27, "Ni": 1.41, "O": -0.92}, "charges_of_unlike_sites_e": {"Ni1": 1.18, "Ni2": 1.53}, "mean_basin_volumes_Å3": {"Cu": 8.8, "Ni": 7.9, "O": 9.9}}, "structure": {"cell": {"a": 6.881, "b": 9.386, "c": 2.846}, "sites": [["Cu", "2a", 0, 0, 0], ["Ni", "2b", 0.5, 0, 0], ["Ni", "4f", 0.25, 0.25, 0.5], ["O", "4j", 0, 0.1522, 0.5], ["O", "8p", 0.1929, 0.3711, 0]], "relaxed_in": "r²SCAN+U (U = 3 eV on Cu and 2.4 eV on Ni)", "starting_structure": "a calculated one from the Open Quantum Materials Database"}, "ground_state": {"method": "r²SCAN+U", "program": "our DFT code", "energy_above_hull_meV_per_atom": 144, "magnetic_order": "ferrimagnetic"}, "notes_on_the_results": {"notes": ["The remaining notes are on the crystal's structure and ground state.", "The crystal comes out as a metal with its U, which suits insulators: a U favours moments, and an order of charges or orbitals that would open a gap can be missed."]}, "run_times": {"this_property": ["Our DFT code, r²SCAN+U single point with Bader charges (10 atoms, 882 k-points, spin-polarised): 37 s on 16 vCPUs (AMD EPYC)."]}}